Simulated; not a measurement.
{"material": "amorphous Ge₃₈As₃₂S₃₀", "family": "infrared chalcogenide glasses", "design": {"base": "Ge", "second": "S", "second_percent": 30, "third": "As", "third_percent": 32, "fourth": null, "fourth_percent": 0}, "nominal_atomic_percent": {"As": 32.0, "Ge": 38.0, "S": 30.0}, "method": "A learned potential (a NEP) cooled 6 melts of about 100 atoms (starting temperature 1200 K) at 0.7 K/ps, under 0.3 GPa, and another, PET-MAD, annealed them. r²SCAN+rVV10 then relaxed each glass's atoms and volume at 0 K. The melts were cooled under a load, which was chosen to bring six trial glasses near their measured densities. So fast a quench leaves more disorder than a real glass has, and the composition may really crystallise or unmix. The cells were relaxed in r²SCAN+rVV10 at one k-point, without spin, first by VASP and then more tightly by our DFT code, which moved a cell's atoms by up to 0.17 Å. The density, the neighbours, the spectrum and HSE06's levels are our DFT code's, of the cells as it left them. The moduli, the formation energy and any dielectric constant are VASP's, of the cells as VASP had left them. A cell counts as relaxed if no force is over 0.15 eV/Å. A learned potential proposes how the ions follow a strain or a field, and directions in which it slides are pinned. That can leave one cell's modulus a fifth too high. The moduli are Voigt's averages, an upper bound. Neighbours are counted within 0.4 Å of the sum of their covalent radii but not across four-membered rings, and their means are over the atoms. The mean bond length averages each kind of bond's median. The formation energy is from the elements' crystals and molecules, whose runs had their own cutoff and k-meshes, with no correction. The electrons' responses are plain r²SCAN's. The spectrum is our DFT code's, of independent electrons on a 2×2×2 mesh, with the empty bands raised by HSE06's shift. Tauc's line is fitted where α is 100,000 to 400,000 per cm. The index is at 1550 nm, from that spectrum alone. The index leaves out the defects' absorption, below the Tauc gap or under 0.25 eV in r²SCAN. From that cut up to the foot of the range of Tauc's fit, or to 0.2 eV above the cut if that is higher, ε₂ is capped by a curve of Tauc's form, (1 − cut/E)², which is scaled to meet the spectrum there, so that ε₂ falls to zero with no step. That shape is a choice. The index's standard error holds the cut and the cap still. A nearly gapless cell's index can be a fifth from the others'. In plain r²SCAN the mean gap of the cells is 0.47 eV at Γ, but 0.23 eV on the spectrum's mesh, so a gap at Γ can overstate a cell's band gap.", "check_against_measurements": {"summary": "Against measurements on chalcogenide films and glasses, this method's mean error, and its root-mean-square error in a change, were: density 3% low and 4% (32 cases, and 1 with no value); Young's modulus 14% low and 20% (32 cases); index 7% high and 11% (18 cases); dielectric constant κ 4% high and 24% (8 cases, and 2 with no value); Tauc gap 22% low and 29% (27 cases). Over amorphous materials of all sorts, they were 1% high and 2% for 50 bond lengths, and 1% high and 13% for 53 coordination numbers. Between like materials the Tauc gap did no better than predicting no change. There were too few cases to judge dielectric constant κ. No formation energy or thermal conductivity was compared. The check didn't have the cap on the spectrum, or our DFT code's relaxation, spectra and levels, so the errors with those are untested.", "properties": {"density": {"bar": "met", "least_change_taken_as_resolved": "10%"}, "Young's modulus": {"bar": "missed, with an error in a change of 20%, against a bar of 13% and 44% for predicting no change", "least_change_taken_as_resolved": "22%"}, "refractive index": {"bar": "missed, with an error in a change of 11%, against a bar of 3.5% and 22% for predicting no change", "least_change_taken_as_resolved": "13%"}, "mean bond length": {"bar": "missed, with an error in a change of 2.7% among films, against a bar of 2% and 22% for predicting no change", "least_change_taken_as_resolved": "4%"}, "mean coordination number": {"bar": "missed, with an error in a change of 13% (15% among films), against a bar of 10% and 69% for predicting no change", "least_change_taken_as_resolved": "17%"}}, "failed": {"Tauc gap, between like materials": "an error in a change of 29%, against a bar of 9% and 24% for predicting no change"}}, "density_g_per_cm3": {"mean": 4.241, "standard_error": 0.021, "cells": 6}, "youngs_modulus_gpa": null, "refractive_index": null, "tauc_gap_ev": {"mean": 0.68, "standard_error": 0.057, "cells": 6}, "mean_coordination": {"mean": 3.093, "standard_error": 0.014, "cells": 6}, "mean_bond_length_angstrom": {"mean": 2.406, "standard_error": 0.003, "cells": 6}, "formation_energy_ev_per_atom": {"mean": -0.045, "standard_error": 0.003, "cells": 6}, "reuss_lower_bound_on_youngs_modulus_gpa": null, "neighbours": {"As": {"As": {"number": 1.635, "median_distance_angstrom": 2.483}, "Ge": {"number": 1.375, "median_distance_angstrom": 2.485}, "S": {"number": 0.109, "median_distance_angstrom": 2.28}}, "Ge": {"As": {"number": 1.158, "median_distance_angstrom": 2.485}, "Ge": {"number": 0.974, "median_distance_angstrom": 2.527}, "S": {"number": 1.645, "median_distance_angstrom": 2.289}}, "S": {"As": {"number": 0.117, "median_distance_angstrom": 2.28}, "Ge": {"number": 2.083, "median_distance_angstrom": 2.289}}}, "spectrum": {"note": "Near and below the gap it includes the defect states that so fast a quench leaves. There one cell's transition can dominate, and so coarse a mesh can exaggerate it.", "photon_energy_ev": [0.2, 0.7, 1.2, 1.7, 2.2, 2.7, 3.2, 3.7], "epsilon_2": [0.0, 3.987, 4.86, 5.923, 7.715, 9.397, 10.618, 11.496]}, "each_cells_hse06_gap_between_levels_at_gamma_ev": [0.59, 0.432, 0.855, 0.741, 1.008, 0.576], "hse06_shift_of_the_spectrum_ev": 0.327, "each_cells_refractive_index": [3.796, 3.717, 3.585, null, 3.59, 3.818], "notes_on_the_results": {"why_null": "Values of refractive_index and each_cells_refractive_index that aren't known to be sound are left out. Values of youngs_modulus_gpa and reuss_lower_bound_on_youngs_modulus_gpa that aren't known to be sound are left out.", "remarks": ["Cell 1 gave no response to a field. As VASP had left it, its ε∞ was very uneven or far too large, as a level in the gap can make it, and is left out.", "Cell 2 gave no response to a field. As VASP had left it, its gap in r²SCAN is under 0.25 eV, which is too narrow for a finite field.", "Cell 3 gave no response to a field. As VASP had left it, its electrons didn't converge along every axis, and its response is left out.", "Cell 4 gave no response to a field. As VASP had left it, its gap in r²SCAN is under 0.25 eV on the spectrum's finer mesh, which is too narrow for a finite field, and its response is left out.", "HSE06's highest filled and lowest empty levels at Γ may be a defect's.", "HSE06's shift is how much further apart it puts the six levels on each side of the gap, on average, than r²SCAN does.", "Tauc's line is fitted to the cells' mean r²SCAN spectrum of independent electrons, raised by HSE06's shift, where α is 100,000 to 400,000 cm⁻¹.", "The cells that have a spectrum have a mean density of 4.241 g/cm³."]}, "run_times": ["melt and quench on a learned NEP in LAMMPS, and an anneal on PET-MAD-S 1.6, 6 runs (100 atoms): 1,149 to 1,440 s each on 4 vCPUs (AMD EPYC).", "r²SCAN+rVV10 relaxation in our DFT code, 6 runs (100 atoms): 55 to 106 s each on 8 vCPUs (AMD EPYC).", "r²SCAN optical spectrum and HSE06 levels in our DFT code, 6 runs (100 atoms): 86 to 106 s each on 16 vCPUs (AMD EPYC, Intel Xeon)."]}